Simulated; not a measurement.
{"fragment": "CH3CH(CH)NCH", "formula": "C4H6N", "face": "CoAl(110)", "about": "Part of a network of reactions for the thermal atomic layer deposition of CoAl on itself. The slab was cut from the crystal at rev-vdW-DF2's lattice (a = 2.839 Å), and is 6.2 Å thick, with its lowest 50% of atoms held and Al and Co outermost. It's the face that NiAl and RhAl have lowest in rev-vdW-DF2, and its surface energy is 5% above that of CoAl's own lowest, (210), at the middle of the film's range of chemical potentials. In rev-vdW-DF2's tests of this slab with Cl, CO and an adatom, a finer k-mesh than the energies' moved an energy of adsorption by up to 0.02 eV (0.8%), a wider cell (where the site was the same) by 0.006 eV (0.3%), and more held layers by 0.04 eV (1.9%), where the percentages are of those energies' mean size. The clean slab has no moment in rev-vdW-DF2, but r²SCAN+rVV10 has a magnetic state that is 41 meV an atom lower, which isn't used.", "method": "Plane-wave PAW DFT. rev-vdW-DF2 made the structures and vibrations, from starts that learned potentials proposed, and r²SCAN+rVV10, optB88-vdW and RPBE are single points on those structures. optB88-vdW is close kin to rev-vdW-DF2, so their agreement shows little, and RPBE has no dispersion, so it binds large fragments too weakly. A star marks what is adsorbed. Each fragment is alone in its cell on a clean face, where a film that grows is crowded and rough. Energies are electronic, with no zero-point energy unless they say so. The slab is Al32Co32, with its lowest 32 atoms held, in a cell of 0.91 nm² by 22.5 Å, with a dipole correction. Its k-mesh is 2×2 shifted for structures and 3×3 shifted for energies, which are extrapolated from a Gaussian smearing of 0.2 eV. Each energy had a search for lower electronic states. rev-vdW-DF2's also tested for a magnet, and the other methods have spin only where it found one. Free molecules and solids were relaxed in rev-vdW-DF2 too, in cells and meshes of their own, and each method has one cutoff for them and the slab. Atoms count as bonded within 1.22 times the sum of their covalent radii plus 0.1 Å, and hollows of different stacking aren't told apart. Wavenumbers are with the slab held still, so by the reduced mass the stretch of a bond to one of its atoms is too low, by up to about half where that atom is much the lighter.", "search": "The learned potential PET-MAD relaxed 112 starts, which were made by docking it at random sites. It then tried 96 changes to the lowest. Another learned potential relaxed 144 more starts. DFT relaxed 5 of the proposed structures.", "known_errors": ["Against 9 binding energies of H, O and small molecules on Ru, Rh and Ir, derived from measurements, the mean absolute error was 0.33 eV (29% of the mean size) in rev-vdW-DF2, 0.49 (43%) in r²SCAN+rVV10, 0.33 (29%) in optB88-vdW and 0.29 (25%) in RPBE. In rev-vdW-DF2, all of them were too strong. RPBE's error is mostly that of NH₃ and two alkanes, which it binds too weakly or not at all. In rev-vdW-DF2, 7 differences between them of over 0.2 eV (0.61 on average) were 25% off, and 100% had the right sign. So rev-vdW-DF2 missed our pass mark (0.2 eV and 25%, with differences under 50% off and 85% right in sign). Trends between faces are barely tested. No measured case had a halogen, a precursor or a large ligand, or was on Mo or a compound.", "A random 75 early fragments were searched again, about three times as hard and from another seed. In rev-vdW-DF2 that found a state over 0.1 eV lower (3% of a mean formation energy) in 6 of them, by at most 0.8 eV. The larger ones among them had had about 50 to 65 starts on PET-MAD, where later ones have 112."], "first_starts_that_became_something_else_on_PET-MAD": {"CH3C(CH2)NCH*": 3, "CH3CH(CH)NC* + H*": 3, "CH3C(CH)NCH* + H*": 3, "cyclo[CH(CH3)CHN(CH)]*": 2, "others": 3}, "formation_energy_eV": {"reaction": "4 CH4(g) + NH3(g) → CH3CH(CH)NCH* + 6.5 H2(g)", "rev-vdW-DF2": 3.67, "r²SCAN+rVV10": 4.02, "optB88-vdW": 3.7, "RPBE": 5.56, "range": "1.89 eV, 45% of their mean size (0.35 eV without RPBE)", "signs": "agree"}, "in_rev-vdW-DF2": {"bonded": "C to 2 Co; N to 1 Al and 1 Co; C to 1 Al and 1 Co", "bonds_to_the_slab_Å": {"C1–Co(s)": [1.93, 2.07], "N3–Al(s)": [1.88], "N3–Co(s)": [1.99], "C6–Co(s)": [1.91], "C6–Al(s)": [2.14]}, "own_bonds_Å": {"C1–N3": 1.38, "N3–C4": 1.48, "C4–C6": 1.55, "C4–C8": 1.53}, "bader_charge_e": -1.63, "bader_charges_e": {"C1": 0.02, "N3": -1.37, "C4": 0.32, "C6": -0.72, "C8": 0.02}, "work_function_eV": {"clean": 5.0, "with_it": 4.26}, "d_band_centre_of_the_bonded_atoms_when_clean_eV": -0.72, "largest_move_of_a_slab_atom_Å": 0.23, "wavenumbers_cm-1": "96 139 215 233 243 267 353 443 487 534 571 600 656 780 823 866 976 1010 1058 1125 1191 1215 1231 1270 1343 1429 1434 2877 2931 2935 2964 3008 3021", "poses_and_their_eV_above_it_on_the_structures_mesh": [["C to 2 Co; N to 1 Al and 1 Co; C to 1 Al and 1 Co", 0.0], ["C to 1 Al and 2 Co (×2); N to 1 Al and 1 Co", 0.15], ["C to 1 Al and 2 Co (×2); N to 1 Al and 2 Co; C to 1 Al", 0.16], ["C to 2 Al and 1 Co; N to 2 Al and 1 Co; C to 1 Al and 2 Co", 0.27]], "structure_Å": "C1 0.00 0.00 1.38; H2 0.46 -0.29 2.34; N3 -0.48 1.29 1.30; C4 -0.64 2.39 2.27; H5 0.34 2.65 2.72; C6 -1.23 3.58 1.46; H7 -1.36 4.43 2.15; C8 -1.61 1.96 3.37; H9 -2.58 1.67 2.94; H10 -1.78 2.80 4.07; H11 -1.20 1.11 3.94; Co(s) -0.59 -1.09 -0.10; Co(s) 0.92 1.11 -0.11; Al(s) -1.70 1.26 -0.14; Al(s) 0.22 3.53 -0.12; Co(s) -2.32 3.60 -0.10"}, "run_times": ["a search for a fragment's poses with the learned potential PET-MAD (75 atoms): 601 s on 16 vCPUs (AMD EPYC).", "relaxations with a learned potential, and not DFT (75 atoms): 22 s on one shared H100.", "rev-vdW-DF2 relaxation of a slab, 6 runs (64 to 75 atoms): 17 to 162 s each on 16 vCPUs (AMD EPYC, Intel Xeon).", "rev-vdW-DF2 single point on a slab, with a search for lower electronic states, 3 runs (64 to 75 atoms): 11 to 360 s each on 16 vCPUs (AMD EPYC).", "r²SCAN+rVV10 single point on a slab, with a search for lower electronic states, 2 runs (64 to 75 atoms): 62 to 114 s each on 16 vCPUs (AMD EPYC, Intel Xeon).", "optB88-vdW single point on a slab, with a search for lower electronic states, 2 runs (64 to 75 atoms): 23 to 37 s each on 16 vCPUs (AMD EPYC, Intel Xeon).", "RPBE single point on a slab, with a search for lower electronic states, 2 runs (64 to 75 atoms): 15 to 19 s each on 16 vCPUs (AMD EPYC).", "rev-vdW-DF2 force constants of an adsorbate by finite differences in the DFT code, 2 runs (75 atoms): 588 to 594 s each on 16 vCPUs (AMD EPYC, Intel Xeon)."]}